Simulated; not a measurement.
{"molecule": "P(OEt)3", "what": "The cross section and rate for the ionisation of triethoxyphosphine by electrons, with its polarisability, in the gas", "formula": "C6H15O3P", "ligands": {"OEt": "ethoxo"}, "about": "Each species is calculated as one molecule in vacuum, in its lowest form found. Molecules are chosen to fill series, and some have never been made.", "series": ["The ions of M(OEt)3, in the gas", "The ions of PX3, in the gas", "The ions of PH₃₋ₙ(OEt)ₙ, in the gas", "The ions of PCl₃₋ₙ(OEt)ₙ, in the gas", "The ions of P(OEt)ₙ, in the gas"], "method": {"structure": "The lowest form found of the neutral, a singlet, from starts that the learned potential OrbMol-v2 proposed. It was relaxed in ωB97X-D3(BJ), in PySCF.", "cross_section": "The binary-encounter-Bethe (BEB) model of Kim and Rudd (Phys. Rev. A 50, 3954), a formula with no fitted constant, on the binding and kinetic energies of Hartree–Fock orbitals from PySCF 2.15.1. Those are in def2-TZVP. The level with the largest share (94%) of the orbital that ωB97X-D3(BJ)'s ion lacks is moved to ωB97M-V's vertical ionisation energy, as is any that lies above that, and the others keep Hartree–Fock's energies, which are often too deep. The rates depend strongly on those levels, so they're rougher than the peak. It's the total over all the ions that a collision gives, but leaves out excitation followed by autoionisation. Orbitals of like energies are listed together. Atoms beyond Ne have that basis uncontracted, and SBKJC core potentials, after Huo and Kim (Chem. Phys. Lett. 319, 576). Ionisation from those cores is left out.", "on_G₀W₀'s_levels": "The same sum, on ωB97X-D3(BJ)'s orbitals in that basis, with their binding energies from PySCF's G₀W₀ (density-fitted, by analytic continuation), and with no level moved. Each estimates a band of the photoelectron spectrum, without spin–orbit coupling, though beyond about 20 eV a real band often breaks up into satellites. Levels that DFT puts deeper than 40 eV only keep DFT's energies, and are marked so. A level's make-up is Löwdin's, in the free atoms' orbitals.", "dipole_and_polarisability": "ωB97M-V without its VV10 term, in PySCF, with all electrons in x2c-TZVPPall and diffuse functions. The polarisability is the electronic part alone, from the dipole in small static fields."}, "checks_against_measurements": ["On 13 measured peak cross sections of main-group molecules (etchants, CO2 and halides of Si, Ga, Ge and Sn), BEB on Hartree–Fock's levels is off by a mean of 1.54 Å² (20.6%), and it misses the limits that were set beforehand (20% in values, 50% in their differences, and 85% of those with the right sign). Its mean signed error is -9.8%, and its largest is 3.71 Å². Its differences between related molecules are 38% off, and 10 of the 11 that are clearly not zero have the right sign. On those 13, BEB on G₀W₀'s levels is off by 22.7%, and misses the limits too. On 7 more (alcohols, oxides of nitrogen and C2H2), which are too few to judge, the two are off by 12.5% and 20.6%, or 16.1% and 19.5% with a rough value for SiMe4.", "The rates, and the cross sections away from the peak, aren't checked.", "On 240 measured photoelectron bands up to 20 eV, of 50 small closed-shell molecules with no metal (matched in order), G₀W₀ is off by a mean of 0.24 eV (1.6%) and at most 1.0 eV, which passes the limit of 3% that was set beforehand. On 58 measured first bands of closed shells, many with heavy atoms, G₀W₀ is off by a mean of 0.15 eV (1.3%) and at most 0.5 eV, which passes the limit of 3% that was set beforehand. Radicals' aren't checked.", "On 16 measured polarisabilities (of hydrides, halides, three metallocenes and OsO4), ωB97M-V is off by a mean of 0.31 Å³ (3.6%), which passes the limit of 6% that was set beforehand, as do its trends. It had no case like this one, so this counts as unchecked."], "vertical_ionisation_energy_eV": {"ωB97M-V": 8.95, "PBE0-D3(BJ)": 8.7, "r²SCAN-D4": 8.52, "B2GP-PLYP-D3(BJ)": 8.85, "CCSD(T)": 9.0}, "Hartree–Fock_orbitals_[binding_eV,kinetic_eV,electrons]": [[9.8, 35.1, 2, "moved to the ionisation energy"], [12.1, 52.5, 2], [12.5, 48.5, 4], [13.0, 44.9, 2], [13.2, 37.3, 2], [13.5, 38.5, 2], [14.3, 35.2, 4], [14.6, 33.8, 4], [14.9, 34.6, 2], [15.4, 36.0, 2], [15.4, 45.3, 2], [16.1, 39.6, 2], [16.5, 40.7, 2], [17.2, 37.1, 2], [17.6, 33.3, 2], [18.1, 33.7, 2], [18.8, 40.6, 4], [21.0, 39.8, 2], [22.9, 38.8, 4], [23.6, 38.4, 2], [27.7, 38.6, 6], [36.7, 70.4, 4], [38.4, 61.5, 2], [306.2, 436.0, 12], [559.4, 794.4, 6]], "BEB_cross_section_Å²": {"10 eV": 0.172, "12 eV": 0.505, "15 eV": 1.87, "20 eV": 6.27, "30 eV": 13.7, "50 eV": 20.6, "70 eV": 22.5, "100 eV": 22.4, "200 eV": 18.3, "500 eV": 11.0, "1000 eV": 6.7}, "its_peak": {"eV": 82, "Å²": 22.7}, "BEB_rate_coefficient_for_Maxwellian_electrons_m³_per_s": {"kT = 2 eV": {"value": 3.6e-16, "with_the_methods'_highest_and_lowest_ionisation_energies": [3.5e-16, 4.4e-16]}, "kT = 3 eV": {"value": 3.1e-15, "with_the_methods'_highest_and_lowest_ionisation_energies": [3.1e-15, 3.4e-15]}, "kT = 5 eV": {"value": 2.3e-14, "with_the_methods'_highest_and_lowest_ionisation_energies": [2.3e-14, 2.4e-14]}, "kT = 10 eV": {"value": 1.3e-13, "with_the_methods'_highest_and_lowest_ionisation_energies": [1.3e-13, 1.4e-13]}}, "on_G₀W₀'s_levels": {"G₀W₀_levels_[binding_eV,kinetic_eV,electrons,make-up]": [[9.1, 40.7, 2, "36% O 2p, 33% P 3p"], [10.6, 58.6, 2, "70% O 2p"], [11.0, 52.9, 2, "59% O 2p"], [11.3, 52.3, 2, "56% O 2p, 22% C 2p"], [11.8, 49.9, 2, "45% O 2p, 29% C 2p"], [12.2, 40.4, 2, "37% C 2p, 30% H 1s"], [12.5, 40.2, 2, "38% C 2p, 30% H 1s"], [13.4, 36.0, 4, "46% C 2p, 32% H 1s"], [13.7, 33.9, 4, "48% C 2p, 32% H 1s"], [13.9, 33.8, 2, "48% C 2p, 31% H 1s"], [14.1, 41.0, 2, "46% C 2p, 28% O 2p"], [14.3, 36.4, 2, "56% C 2p"], [14.8, 37.8, 2, "56% C 2p, 23% O 2p"], [15.0, 39.7, 2, "44% C 2p, 34% O 2p"], [15.9, 35.4, 2, "51% C 2p, 23% O 2p"], [16.3, 31.3, 4, "50% C 2p, 22% O 2p"], [17.1, 39.9, 4, "40% O 2p, 34% C 2p"], [18.9, 39.7, 2, "28% C 2p, 21% H 1s"], [20.6, 40.3, 4, "32% C 2s, 30% H 1s"], [21.2, 39.6, 2, "27% C 2s, 27% O 2p"], [24.3, 39.9, 6, "51% C 2s, 24% H 1s"], [31.0, 70.5, 4, "66% O 2s"], [32.5, 60.2, 2, "59% O 2s"], [280.2, 435.5, 12, "99% C 1s", "DFT's"], [523.0, 793.8, 6, "100% O 1s", "DFT's"]], "BEB_cross_section_Å²": {"10 eV": 0.119, "12 eV": 0.651, "15 eV": 2.81, "20 eV": 8.22, "30 eV": 16.6, "50 eV": 24.0, "70 eV": 25.8, "100 eV": 25.4, "200 eV": 20.5, "500 eV": 12.2, "1000 eV": 7.44}, "its_peak": {"eV": 78, "Å²": 25.9}, "BEB_rate_coefficient_for_Maxwellian_electrons_m³_per_s": {"kT = 2 eV": 4.7e-16, "kT = 3 eV": 4.1e-15, "kT = 5 eV": 2.9e-14, "kT = 10 eV": 1.6e-13}, "agreement": "Its first level, at 9.15 eV, is 2% above ωB97M-V's vertical ionisation energy. Its peak is 14% above that on Hartree–Fock's levels, and its rate at kT = 3 eV is 32% above theirs."}, "in_ωB97M-V": {"dipole_moment_D": 1.51, "mean_polarisability_Å³": 17.1}, "atoms_in_ωB97X-D3(BJ)_Å": "P 0.000 0.000 0.000; C 1.162 1.161 -3.551; C 0.933 1.402 -2.072; O 0.741 0.131 -1.424; H 2.035 0.510 -3.709; H 1.342 2.117 -4.067; H 0.285 0.679 -4.009; H 0.047 2.034 -1.901; H 1.799 1.901 -1.608; C 1.482 2.237 2.824; C 0.381 1.459 2.131; O 0.775 1.200 0.782; H 2.417 1.656 2.841; H 1.674 3.185 2.298; H 1.193 2.467 3.862; H 0.189 0.503 2.653; H -0.564 2.029 2.124; C -2.668 0.066 -2.182; C -2.538 0.039 -0.668; O -1.414 0.805 -0.224; H -2.742 1.104 -2.544; H -3.573 -0.477 -2.499; H -1.795 -0.406 -2.658; H -2.444 -1.001 -0.305; H -3.426 0.480 -0.189", "run_times": ["ωB97X-D3(BJ) relaxations of a neutral species, with its vibrations, and its single points in four functionals and with spin–orbit coupling, and its ions at that structure, its Hartree–Fock orbitals and its dipole in small fields, in PySCF (25 atoms): 1,223 s on 8 vCPUs (AMD EPYC).", "ωB97X-D3(BJ) single points of a neutral and its cation, with the neutral's Hartree–Fock orbitals and G0W0 levels, in PySCF (25 atoms): 363 s on 8 vCPUs (AMD EPYC)."]}